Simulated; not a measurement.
{"formula": "Ba2Mg9In3", "space_group": "C2/c", "property": "orbital make-up of the electronic states", "method": {"name": "r²SCAN, with Löwdin's projections of the states", "program": "our DFT code", "known_error": "In our tests on 61 crystals, our DFT code and VASP agreed within 0.05 eV on a centre and 1 point on a share nine times in ten, but another choice of orbitals often changes a share by 10 to 60% of itself, and typically moves a centre by 0.1 eV, or by 0.3 for an early metal's d and 0.7 for a metal's p."}, "notes": ["Our DFT code projects the states on free atoms' orbitals, made orthogonal by Löwdin's method, and our own script averages over energy, so counts and shares are approximate.", "A shell's centre is the mean energy of the middle 80% of its filled states, over all its element's atoms, and its marks are the means around their 10% and 90% points. Its count includes its share of the bonds, so a formally empty shell has one too.", "Energies are from the Fermi level, and states are counted down to −17 eV. A shell may have gaps between its marks, so its centre is a mean and needn't be a level. Weight in a distant band can pull a mark far out, and the centre too.", "Densities of states are of both spins, and are converged to about 5%, except beside narrow peaks and in dips. Those at the Fermi level are averaged over about 0.1 eV, so beside a steep edge they take in its tail.", "The empty d shell of Ba is projected on for the shares, and not for the counts.", "The d shell of Ba is wide enough to take in part of the neighbours' states, so its weight at the Fermi level can be too high.", "These states are calculated without spin–orbit coupling, which would split Ba 5p and In 5p."], "caution": "Some of these results are doubtful; see the notes after them.", "values": {"filled_shells": {"Ba 5p": {"electrons_per_atom": 6.0, "centre_eV": -13.88, "lower_mark_eV": -14.0, "upper_mark_eV": -13.8}, "In 5s": {"electrons_per_atom": 1.6, "centre_eV": -5.67, "lower_mark_eV": -6.9, "upper_mark_eV": -2.5}, "In 5p": {"electrons_per_atom": 3.9, "centre_eV": -1.9, "lower_mark_eV": -4.1, "upper_mark_eV": -0.5}}, "states_at_the_fermi_level_per_eV_per_atom": 0.32, "mean_states_per_eV_per_atom_in_ranges_from_the_fermi_level": {"−1.5 to 0 eV": 0.5, "−0.3 to 0 eV": 0.39, "0 to 0.3 eV": 0.19, "0 to 1.5 eV": 0.39}, "shares_at_the_fermi_level_percent": {"Ba 5d": 32, "In 5p": 25, "In 5s": 1, "the rest": 42}, "states_at_the_fermi_level_per_eV_per_atom_of_its_element": {"Ba 5d": 0.72, "In 5s": 0.017, "In 5p": 0.37}}, "structure": {"cell": {"a": 15.574, "b": 8.936, "c": 11.797, "beta": 115.65}, "sites": [["Ba", "8f", 0.1681, 0.0848, 0.2461], ["Mg", "4e", 0, 0.3813, 0.25], ["Mg", "8f", 0.0546, 0.0975, 0.9097], ["Mg", "8f", 0.0942, 0.4189, 0.0417], ["Mg", "8f", 0.0967, 0.3289, 0.7416], ["Mg", "8f", 0.2162, 0.4213, 0.4202], ["In", "4c", 0.25, 0.25, 0], ["In", "8f", 0.0896, 0.2272, 0.4983]], "relaxed_in": "r²SCAN", "starting_structure": "a calculated one from the Alexandria database"}, "ground_state": {"method": "r²SCAN", "program": "our DFT code", "energy_above_hull_meV_per_atom": 4, "magnetic_order": "none"}, "notes_on_the_results": {"notes": ["Within 1.5 eV of the Fermi level the density of states, per eV and atom and averaged over about 0.1 eV, is highest (0.61) at +1.25 eV. Within 1.5 eV of the Fermi level it is lowest (0.14) at +0.25 eV.", "The rest of the states lies in shells that aren't named, such as most elements' outer s, or in no orbital, as between the atoms. At the Fermi level it is so large that the named shells are a poor description. Most metals' empty p shells aren't projected on, so their neighbours' counts and shares take in part of that weight."]}, "run_times": {"this_property": ["Our DFT code, r²SCAN single point with density of states, 2 runs (28 atoms, 100 k-points, 700-point k-mesh for the density of states): 2.9 to 5.1 min each on 16 vCPUs.", "Of these, the runs added for the analysis of the shells (methods run: r²SCAN) used 47 vCPU-minutes.", "Of these, the runs added for the analysis of the Fermi level (methods run: r²SCAN) used 81 vCPU-minutes.", "A calculation may also rest on runs that weren't added for it."]}}